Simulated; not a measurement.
{"formula": "LaAl3O6", "space_group": "C2/c", "property": "surface energy and band edges", "of": {"face": "(1 1 0)", "termination": "2 O, with Al at 0.25 Å beneath it as cut"}, "method": {"name": "r²SCAN on a slab, with HSE06 for the band edges that are marked so", "program": "dft", "known_error": "In our tests on ten faces, ionisation energies were on average 0.4 eV off in HSE06 and 0.8 in r²SCAN, and up to 1.1 and 1.7 too low (MgO), and seven faces' affinities 0.3 and 0.4 eV off on average, and up to 0.9 and 1.2; the surface energy is untested."}, "notes": ["The cut parts groups that share a corner in the crystal, and leaves the bridging O on only one of them. Such a face may bond again in a way that wasn't found, and lie much lower.", "The band edges are the crystal's own, and leave out the face's states in the gap.", "The cut breaks 5.0 Al–O (1.74 Å) and 5.0 La–O (2.72 Å) bonds per nm², for the two new faces together.", "The slab is bare and stoichiometric. A learned potential (PET-OMat) chose its cut and starting positions, from which r²SCAN relaxed it, with its middle held. A reconstruction may have been missed.", "The remaining notes are on the crystal's structure and ground state.", "The gap in r²SCAN is typically 20 to 30% too narrow, by our tests."], "caution": "Some of these results are doubtful; see the notes after them.", "values": {"surface_energy_J_per_m2": 1.16, "ionisation_energy_eV": 7.51, "electron_affinity_eV": 2.84, "ionisation_energy_hse06_eV": 8.3, "electron_affinity_hse06_eV": 2.59, "gap_at_face_eV": 4.1, "filled_surface_states_above_valence_top_eV": 0.57, "tensile_surface_stress_averaged_over_directions_N_per_m": 0.2, "outer_atoms_move_out_from_slab_middle_A": {"O": -0.07}}, "structure": {"cell": {"a": 10.785, "b": 8.888, "c": 6.23, "beta": 119.04}, "sites": [["La", "4e", 0, 0.1851, 0.25], ["Al", "4e", 0, 0.8084, 0.25], ["Al", "8f", 0.2042, 0.4411, 0.1754], ["O", "8f", 0.103, 0.2841, 0.0214], ["O", "8f", 0.1097, 0.0804, 0.6807], ["O", "8f", 0.1725, 0.4291, 0.4356]], "relaxed_in": "r²SCAN", "starting_structure": "a calculated one from the Alexandria database", "slab": {"atoms": 60, "thickness_A": 19.4, "surface_cell": {"a": 6.23, "b": 6.99, "gamma": 68.0}}}, "ground_state": {"method": "r²SCAN", "program": "dft", "energy_above_hull_meV_per_atom": 103, "magnetic_order": "none"}, "notes_on_the_results": {"notes": ["The surface stress isn't converged with thickness: a thinner slab gives 0.5 N/m.", "Another cut of this face gives 1.29 J/m²."]}, "run_times": {"this_property": ["The learned potential PET-OMat, first guess at the structure, which DFT may not use (20 atoms): 7 s on 4 vCPUs (AMD EPYC).", "The learned potential PET-OMat, screening and relaxations of candidate slabs, 3 runs (at most 128 atoms): from 3.1 min (1 face) to 19 min (14 faces) on 16 vCPUs, summing to 25 min.", "r²SCAN relaxation in a fixed cell (80 atoms, 4 k-points, cell with vacuum, 7 steps): 37 s on 16 vCPUs (Intel Xeon).", "r²SCAN single point (80 atoms, 9 k-points, cell with vacuum): 19 s on 16 vCPUs (AMD EPYC).", "r²SCAN single point (20 atoms, 72 k-points): 25 s on 4 vCPUs (Intel Xeon Platinum 8488C).", "r²SCAN relaxation in a fixed cell, 6 runs (cell with vacuum): from 16 s (40 atoms, 9 k-points, 6 steps) to 47 s (120 atoms, 4 k-points, 7 steps) on 16 vCPUs (AMD EPYC), summing to 2.8 min.", "r²SCAN single point, 7 runs (cell with vacuum): from 12 s (40 atoms, 12 k-points) to 38 s (120 atoms, 9 k-points) on 16 vCPUs (AMD EPYC), summing to 2.2 min.", "r²SCAN single point, 4 runs: from 14 s (20 atoms, 48 k-points) to 23 s (40 atoms, 4 k-points, cell with vacuum) on 4 vCPUs (AMD EPYC), summing to 73 s.", "r²SCAN single point with band energies, 3 runs (cell with vacuum): from 33 s (60 atoms, 12 k-points, bands at 20 k-points) to 70 s (120 atoms, 9 k-points, bands at 14 k-points) on 16 vCPUs (AMD EPYC), summing to 2.5 min.", "r²SCAN single point with band energies, 2 runs (20 atoms, bands at 1 k-point): 10 s (3×3×3 k-mesh) and 11 s (32 k-points) on 4 vCPUs (AMD EPYC).", "HSE06 single point with band energies (20 atoms, 3×3×3 k-mesh, bands at 1 k-point): 13 s on 16 vCPUs (AMD EPYC).", "HSE06 single point, 3 runs (4 k-points, cell with vacuum): from 21 s (40 atoms) to 88 s (80 atoms) on 16 vCPUs (AMD EPYC), summing to 2.3 min.", "Together these used 9.8 vCPU-hours.", "These runs were for 4 cuts of its faces together."]}}